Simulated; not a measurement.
{"formula": "Al2O3", "crystal": "Al2O3", "space_group": "R-3c", "property": "how much a point defect lowers the lattice thermal conductivity", "of": {"defect": "C on Al's site", "site": "12c (0, 0, 0.1482)", "charge": -1, "unpaired_electrons": 0, "guest's_distance_from_that_site_in_r²SCAN_Å": 1.44, "masses_amu": {"C": 12.0, "Al": 27.0}, "1e20_per_cm3_as_percent_of_the_atoms": 0.085}, "series": ["Defects on Al's site in Al2O3, at a charge of −1, as scatterers of heat", "C on Al's site in Al2O3, at each charge, as a scatterer of heat", "C on Al's site in different crystals, at a charge of −1, as a scatterer of heat"], "method": {"programs": "VASP 6.6.1 for the forces, phono3py 4.13 for three-phonon scattering and the Boltzmann equation, FourPhonon 1.3 for four-phonon scattering, and our own scripts for the sum over the three lowest branches, isotope scattering (by Tamura's formula), relaxations, force constants and T-matrix", "steps": ["The defect's spin and starting structure were taken from a separate search of ours in VASP, among several structures.", "It was relaxed in r²SCAN in supercells of 80 and 160 sites, and from r²SCAN's structure in HSE06 and in PBEsol in 80, each at that method's own lattice constants, in a uniform background charge. Its distances and stretching constants are given for the large supercell in r²SCAN, and for the small one in the other two.", "In each of those, force constants were calculated for the guest and its first neighbours, and for any far-moved or spin-bearing atoms and their neighbours, by moves of ±0.02 Å, with symmetry used for equivalent atoms. In r²SCAN's small supercell that was done for the nearest 21 atoms, out to about the second neighbours, and every method takes the outer ones' part from there. In r²SCAN's large supercell it was also done for 18 atoms at the ends of the bonds beyond those that the strain weakens most, and every method takes their part from there. HSE06 and PBEsol take the change from the small supercell to the large one from r²SCAN. Further out, to about 8 Å, the change in the force constants comes from the defect's strain and the pure crystal's third-order constants.", "Each phonon's rate of scattering is the T-matrix's, which holds to all orders for one defect in an endless crystal (after Mingo and others, 2010). It's averaged over the defect's orientations, multiplied by the concentration, and added to the phonon's other rates. A rate that is given for a frequency is a weighted mean over the phonons within about 12% of it, each scaled to it as the fourth power (or within about 20% and as the square, for the pure crystal's). So near a sharp resonance it can be far from the rate at that very frequency. Mass and bonds interfere, so their separate parts don't add up to the whole. A resonance here is a frequency at which one scattering channel's phase shift rises through an odd multiple of π/2, where that channel scatters as strongly as it can. It may be sharp or very broad, and is counted only if the shift goes on by at least 0.1π before it falls back. The shifts are found with the crystal's spectrum smoothed over about 0.2% of its highest frequency, so a resonance that needs a sharper feature of that spectrum, such as a flat band's edge, isn't counted. In 200 tests on coarser grids of frequencies and wavevectors, 96% gave the same result within 3%. In the others the lowest resonance moved by up to 60%, or was found on only one grid.", "The pure crystal was relaxed in each method, at 0 K and with no thermal expansion. HSE06's was relaxed in r²SCAN with the hybrid's change in the forces and stress added, as found in a supercell of 80 atoms.", "Its harmonic force constants come from moving each atom by ±0.02 Å, in r²SCAN in a supercell of 160 atoms. HSE06's and PBEsol's are those, plus the method's own difference from r²SCAN in 80 atoms. Each supercell has one k-point, away from Γ, and a cutoff of 420 eV. The dipoles' long-range part has VASP's Born charges in PBEsol, and the electronic permittivity in r²SCAN from our DFT code. It's multiplied by 1.01 in HSE06 and 0.92 in PBEsol, as fitted to their distant force constants.", "Its third- and fourth-order constants were fitted to the forces in small, randomly shaken supercells, in r²SCAN and in PBEsol. HSE06 has no fit of its own. It takes r²SCAN's, with the third order multiplied by 0.99, the ratio of the two methods' cubic forces in one shaken supercell.", "The conductivity is the lattice's alone, with three-phonon, four-phonon and natural isotope scattering, and is a mean over directions unless one is named. Relaxation times were summed over a mesh of 2,535 wavevectors, except in the three lowest branches, which our own script summed over 6,000 distinct ones that crowd towards Γ. There the three- and four-phonon rates are interpolated, with the three-phonon ones near Γ calculated on meshes two and four times as fine. For longer waves than were calculated, both are taken to fall as the square of the frequency. What the full solution of the Boltzmann equation adds to the relaxation times' result was taken from a mesh of 441 wavevectors, and the tunnelling between branches was added."], "known_error": "This method missed our pass mark against measurements at 300 K. For 11 impurities that give few free carriers, r²SCAN's added thermal resistivity is typically off by a factor of 1.6, either way, where the mark was 1.5. The worst three are off by 2.5 to 3, and the conductivity itself typically by 22%. Of 21 pairs of their samples that differ clearly, 15 are in the right order. A twelfth impurity gave no result. No oxide is in that check. It's much worse for dopants that give free carriers. For five in Si, 3C-SiC and GaN, the measured added resistivity is typically four times r²SCAN's, and can be far more, probably because the carriers' own scattering is left out. So these values aren't those of a crystal with that many free carriers. The change in the force constants is cut off beyond the nearest atoms, in every method alike. Against r²SCAN's own forces for a frozen sound wave, on ten dopants, that put the bonds' part of the scattering off by about 10% in the middle of the acoustic band, and by a typical factor of 1.5 (2.7 at worst) at the lowest frequencies tested, either way. Against published calculations of 12 defects, r²SCAN's added resistivity is within 40% for nine. For three shallow dopants it's about two to four times smaller than theirs, which we haven't explained."}, "results": {"r²SCAN": {"mean_conductivity_at_300_K_without_free_carriers_W_per_m_K": {"pure": 38.8, "1e17 per cm³": 38.8, "1e18 per cm³": 38.7, "1e19 per cm³": 37.6, "1e20 per cm³": 30.5, "1e21 per cm³": 16.9}, "defects_per_cm3_that_lower_it_by": {"a tenth": 3.5e+19, "half": 6.4e+20}, "with_1e20_defects_per_cm3": {"fall_at_300_K_percent": 21, "added_thermal_resistivity_at_300_K_m_K_per_kW": 7.0, "conductivity_at_300_K_with_part_of_the_scattering_W_per_m_K": {"the change of mass alone": 37.9, "the change of the bonds alone": 30.0}, "other_conductivities_W_per_m_K": {"across c, at 300 K": {"pure": 38.9, "with_defects": 31.0}, "along c, at 300 K": {"pure": 38.7, "with_defects": 29.6}, "at 200 K": {"pure": 76.0, "with_defects": 52.5}, "at 400 K": {"pure": 26.5, "with_defects": 22.3}, "at 600 K": {"pure": 16.7, "with_defects": 15.0}, "with boundaries that limit free paths to 20 nm, at 300 K": {"pure": 13.3, "with_defects": 10.6}, "with boundaries that limit free paths to 100 nm, at 300 K": {"pure": 22.5, "with_defects": 16.9}, "with boundaries that limit free paths to 1000 nm, at 300 K": {"pure": 32.2, "with_defects": 24.4}}, "below_which_half_of_the_heat_is_carried_by_relaxation_times_at_300_K": {"frequency_THz": {"pure": 5.1}, "free_path_nm": {"pure": 53}}, "mean_scattering_rates_of_phonons_at_300_K_per_ns": {"2 THz": {"by_the_defects": 1.0, "by_their_mass_alone": 0.021, "by_their_bonds_alone": 1.0, "in_the_pure_crystal": 33}, "3 THz": {"by_the_defects": 5.0, "by_their_mass_alone": 0.11, "by_their_bonds_alone": 5.3, "in_the_pure_crystal": 75}, "4 THz": {"by_the_defects": 17, "by_their_mass_alone": 0.35, "by_their_bonds_alone": 19, "in_the_pure_crystal": 130}, "6 THz": {"by_the_defects": 140, "by_their_mass_alone": 2.1, "by_their_bonds_alone": 180, "in_the_pure_crystal": 260}, "8 THz": {"by_the_defects": 180, "by_their_mass_alone": 9.9, "by_their_bonds_alone": 190, "in_the_pure_crystal": 360}, "12 THz": {"by_the_defects": 230, "by_their_mass_alone": 17, "by_their_bonds_alone": 230, "in_the_pure_crystal": 350}}}, "lowest_resonance": {"frequency_THz": 7.3}, "the_guest's_neighbours": [{"to": "3 O", "distance_Å": 1.51, "stretching_constant_eV_per_Å2": 5.0}, {"to": "1 Al", "distance_Å": 2.11, "stretching_constant_eV_per_Å2": 7.1}, {"to": "3 O", "distance_Å": 3.27, "stretching_constant_eV_per_Å2": -0.5}], "Al's_neighbours_in_the_pure_crystal": [{"to": "3 O", "distance_Å": 1.85, "stretching_constant_eV_per_Å2": 6.7}, {"to": "3 O", "distance_Å": 1.97, "stretching_constant_eV_per_Å2": 1.5}], "principal_stiffnesses_against_moving_that_atom_alone_eV_per_Å2": {"C": [23.5, 23.5, 33.7], "Al in the pure crystal": [20.3, 23.0, 23.0]}}, "HSE06": {"mean_conductivity_at_300_K_without_free_carriers_W_per_m_K": {"pure": 36.7, "1e17 per cm³": 36.7, "1e18 per cm³": 36.5, "1e19 per cm³": 35.4, "1e20 per cm³": 28.6, "1e21 per cm³": 15.6}, "defects_per_cm3_that_lower_it_by": {"a tenth": 3.4e+19, "half": 6e+20}, "with_1e20_defects_per_cm3": {"fall_at_300_K_percent": 22, "added_thermal_resistivity_at_300_K_m_K_per_kW": 7.7, "conductivity_at_300_K_with_part_of_the_scattering_W_per_m_K": {"the change of mass alone": 35.9, "the change of the bonds alone": 28.2}, "other_conductivities_W_per_m_K": {"across c, at 300 K": {"pure": 36.7, "with_defects": 29.0}, "along c, at 300 K": {"pure": 36.6, "with_defects": 27.8}, "at 200 K": {"pure": 71.3, "with_defects": 48.6}, "at 400 K": {"pure": 25.2, "with_defects": 21.0}, "at 600 K": {"pure": 15.9, "with_defects": 14.3}, "with boundaries that limit free paths to 20 nm, at 300 K": {"pure": 12.9, "with_defects": 10.2}, "with boundaries that limit free paths to 100 nm, at 300 K": {"pure": 21.5, "with_defects": 16.0}, "with boundaries that limit free paths to 1000 nm, at 300 K": {"pure": 30.5, "with_defects": 22.9}}, "below_which_half_of_the_heat_is_carried_by_relaxation_times_at_300_K": {"frequency_THz": {"pure": 5.1}, "free_path_nm": {"pure": 51}}, "mean_scattering_rates_of_phonons_at_300_K_per_ns": {"2 THz": {"by_the_defects": 1.3, "by_their_mass_alone": 0.022, "by_their_bonds_alone": 1.3, "in_the_pure_crystal": 35}, "3 THz": {"by_the_defects": 6.3, "by_their_mass_alone": 0.11, "by_their_bonds_alone": 6.5, "in_the_pure_crystal": 80}, "4 THz": {"by_the_defects": 21, "by_their_mass_alone": 0.37, "by_their_bonds_alone": 23, "in_the_pure_crystal": 140}, "6 THz": {"by_the_defects": 180, "by_their_mass_alone": 2.2, "by_their_bonds_alone": 210, "in_the_pure_crystal": 280}, "8 THz": {"by_the_defects": 190, "by_their_mass_alone": 11, "by_their_bonds_alone": 190, "in_the_pure_crystal": 380}, "12 THz": {"by_the_defects": 240, "by_their_mass_alone": 18, "by_their_bonds_alone": 240, "in_the_pure_crystal": 380}}}, "lowest_resonance": {"frequency_THz": 7.2}, "the_guest's_neighbours": [{"to": "3 O", "distance_Å": 1.48, "stretching_constant_eV_per_Å2": 7.4}, {"to": "1 Al", "distance_Å": 2.09, "stretching_constant_eV_per_Å2": 7.6}, {"to": "3 O", "distance_Å": 3.25, "stretching_constant_eV_per_Å2": -0.5}], "Al's_neighbours_in_the_pure_crystal": [{"to": "3 O", "distance_Å": 1.85, "stretching_constant_eV_per_Å2": 6.4}, {"to": "3 O", "distance_Å": 1.97, "stretching_constant_eV_per_Å2": 1.4}], "principal_stiffnesses_against_moving_that_atom_alone_eV_per_Å2": {"C": [27.7, 27.7, 35.8], "Al in the pure crystal": [19.9, 22.7, 22.7]}}, "PBEsol": {"mean_conductivity_at_300_K_without_free_carriers_W_per_m_K": {"pure": 35.9, "1e17 per cm³": 35.9, "1e18 per cm³": 35.8, "1e19 per cm³": 34.8, "1e20 per cm³": 28.3, "1e21 per cm³": 15.8}, "defects_per_cm3_that_lower_it_by": {"a tenth": 3.6e+19, "half": 6.5e+20}, "with_1e20_defects_per_cm3": {"fall_at_300_K_percent": 21, "added_thermal_resistivity_at_300_K_m_K_per_kW": 7.4, "conductivity_at_300_K_with_part_of_the_scattering_W_per_m_K": {"the change of mass alone": 35.1, "the change of the bonds alone": 27.9}, "other_conductivities_W_per_m_K": {"across c, at 300 K": {"pure": 36.1, "with_defects": 28.9}, "along c, at 300 K": {"pure": 35.5, "with_defects": 27.2}, "at 200 K": {"pure": 69.5, "with_defects": 48.4}, "at 400 K": {"pure": 24.7, "with_defects": 20.8}, "at 600 K": {"pure": 15.6, "with_defects": 14.0}, "with boundaries that limit free paths to 20 nm, at 300 K": {"pure": 12.7, "with_defects": 10.1}, "with boundaries that limit free paths to 100 nm, at 300 K": {"pure": 21.2, "with_defects": 16.0}, "with boundaries that limit free paths to 1000 nm, at 300 K": {"pure": 29.9, "with_defects": 22.8}}, "below_which_half_of_the_heat_is_carried_by_relaxation_times_at_300_K": {"frequency_THz": {"pure": 5.0}, "free_path_nm": {"pure": 49}}, "mean_scattering_rates_of_phonons_at_300_K_per_ns": {"2 THz": {"by_the_defects": 1.1, "by_their_mass_alone": 0.024, "by_their_bonds_alone": 1.1, "in_the_pure_crystal": 36}, "3 THz": {"by_the_defects": 5.6, "by_their_mass_alone": 0.12, "by_their_bonds_alone": 5.9, "in_the_pure_crystal": 81}, "4 THz": {"by_the_defects": 19, "by_their_mass_alone": 0.4, "by_their_bonds_alone": 22, "in_the_pure_crystal": 140}, "6 THz": {"by_the_defects": 160, "by_their_mass_alone": 2.5, "by_their_bonds_alone": 190, "in_the_pure_crystal": 280}, "8 THz": {"by_the_defects": 180, "by_their_mass_alone": 12, "by_their_bonds_alone": 190, "in_the_pure_crystal": 360}, "12 THz": {"by_the_defects": 230, "by_their_mass_alone": 20, "by_their_bonds_alone": 240, "in_the_pure_crystal": 380}}}, "lowest_resonance": {"frequency_THz": 7.1}, "the_guest's_neighbours": [{"to": "3 O", "distance_Å": 1.5, "stretching_constant_eV_per_Å2": 5.5}, {"to": "1 Al", "distance_Å": 2.11, "stretching_constant_eV_per_Å2": 6.8}, {"to": "3 O", "distance_Å": 3.25, "stretching_constant_eV_per_Å2": -0.5}], "Al's_neighbours_in_the_pure_crystal": [{"to": "3 O", "distance_Å": 1.86, "stretching_constant_eV_per_Å2": 6.4}, {"to": "3 O", "distance_Å": 1.97, "stretching_constant_eV_per_Å2": 1.6}], "principal_stiffnesses_against_moving_that_atom_alone_eV_per_Å2": {"C": [23.8, 23.8, 31.6], "Al in the pure crystal": [19.0, 21.7, 21.7]}}}, "agreement": "At 300 K, 1e20 of these defects per cm³ lower the mean conductivity by 21% in r²SCAN, 22% in HSE06 and 21% in PBEsol. So the methods agree closely on the added resistivity, whose largest value is 1.09 times the smallest. Beside that of the Al that it replaces, the guest's mean stiffness is 22% higher in r²SCAN, 40% higher in HSE06 and 27% higher in PBEsol. In every method the change of the bonds alone scatters more than that of mass. The lowest resonance is at 7.3 THz in r²SCAN, 7.2 THz in HSE06 and 7.1 THz in PBEsol.", "structure": {"host": {"cell_in_Å": {"r²SCAN": {"a": 4.754, "c": 12.98}, "HSE06": {"a": 4.751, "c": 12.973}, "PBEsol": {"a": 4.773, "c": 13.008}}, "sites_in_r²SCAN": [["Al", "12c", 0.0, 0.0, 0.1482], ["O", "18e", 0.3063, 0.0, 0.25]], "starting_structure": "a measured one from the Crystallography Open Database"}, "the_guest's_place_in_r²SCAN_as_fractions_of_the_cell": [0.0, 0.0, 0.037], "nearby_atoms_in_r²SCAN_in_Å_from_the_guest_with_x_along_a_and_y_in_the_plane_of_a_and_b": [["C", 0.0, 0.0, 0.0], ["O", 0.78, 1.2, 0.49], ["O", -1.42, 0.07, 0.49], ["O", 0.65, -1.27, 0.49], ["Al", 0.0, 0.0, -2.11], ["O", -0.99, -1.51, -1.65], ["O", -0.82, 1.61, -1.65], ["O", 1.8, -0.1, -1.65], ["Al", -2.39, -1.42, -0.3], ["Al", -0.03, 2.78, -0.3], ["Al", 2.42, -1.36, -0.3], ["Al", -2.4, 1.4, -0.76], ["Al", -0.01, -2.78, -0.76], ["Al", 2.42, 1.38, -0.76], ["O", -1.64, 2.62, 0.59], ["O", 3.09, 0.11, 0.59], ["O", -1.45, -2.73, 0.59]]}, "notes": {"on all the methods": ["These values are for this defect alone, spread at random, with no clusters or precipitates. The higher concentrations may be far more than the crystal can dissolve.", "A charged defect comes with free carriers or with other defects that balance its charge, and their own scattering is left out, as is any heat that carriers conduct. For a shallow dopant, the free carriers can scatter more than the dopant does.", "The charge's pull on the ions is included only within the supercell. In 16 tests in r²SCAN, carrying it on to 11 Å by Coulomb's law typically raised the added resistivity by about 10% (from −4 to +21%), so it's probably a little low here, unless other charges screen that pull. The rates at the lowest frequencies typically rose by half, and at most nearly threefold, while some others fell. In 56 more tests it moved the lowest resonance by over 10% in about a tenth, and at most by a factor of two.", "In r²SCAN the guest has moved 1.4 Å off the site of the Al that it replaces, so it isn't a plain substitution, and is more like an interstitial beside a vacancy.", "Spin–orbit coupling is left out.", "In r²SCAN, the added resistivity at 1e20 per cm³ changes by 0.29% without the finest mesh of wavevectors, by relaxation times, and by 6.3% if the second neighbours' own force constants come from the strain alone.", "One of the pure crystal's shear moduli can be found from its long waves in two ways, which elasticity requires to agree. As speeds of sound, they differ by 7% in r²SCAN, probably from errors in the supercell's most distant force constants. ", "The pure crystal's own force constants and scattering rates were calculated once beforehand, in 304 core-hours, which the runs below leave out.", "VASP prints its BRMIX warning once in a charged cell's first, rough run, since that starts from neutral atoms' density. That one is harmless."]}, "run_times": ["r²SCAN relaxation in VASP, 2 runs (80 to 160 atoms): 552 to 721 s each on 16 vCPUs (AMD EPYC, Intel Xeon).", "r²SCAN force constants in VASP, 6 runs (80 to 160 atoms): 1,448 to 2,617 s each on 16 vCPUs (AMD EPYC, Intel Xeon).", "the change in the force constants, and the supercell's stability, 10 runs: 1 to 2 s each on 4 vCPUs (AMD EPYC, Intel Xeon).", "the change in the force constants, matched between the supercells, 3 runs: 2 to 3 s each on 4 vCPUs (AMD EPYC).", "the T-matrix, and the Boltzmann equation in phono3py, 3 runs: 436 to 450 s each on 16 vCPUs (AMD EPYC).", "the scattering's phase shifts, for any resonances, 3 runs: 119 to 193 s each on 16 vCPUs (Intel Xeon).", "HSE06 relaxation in VASP (80 atoms): 1,006 s on 16 vCPUs (AMD EPYC).", "HSE06 force constants in VASP, 2 runs (80 atoms): 738 to 2,514 s each on 16 vCPUs (Intel Xeon).", "PBEsol relaxation in VASP (80 atoms): 88 s on 16 vCPUs (Intel Xeon).", "PBEsol force constants in VASP (80 atoms): 406 s on 16 vCPUs (Intel Xeon)."]}